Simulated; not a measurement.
{"formula": "W3Cr13", "space_group": "Amm2", "property": "Bader charges", "method": {"name": "r²SCAN, with Bader's analysis of the density", "program": "our DFT code", "known_error": "In our tests on over 100 crystals, our DFT code's and VASP's mean charges of an element differed by 0.01 e in the median, and by about 0.3 e at most, in perchlorates, where our DFT code's match a calculation with all the electrons."}, "notes": ["Sites are numbered by element in the order of the structure's list, and are given only where an element's atoms differ by 0.05 e or more.", "A Bader charge is not an oxidation state: in a salt it's usually smaller, and in an alloy it also counts how the atoms share the space.", "Our own script averages the atoms' charges, and gives any maximum of the density on a bond between two like atoms of a non-metal or metalloid to those atoms.", "Electrons between the atoms, as in an electride, count as an atom's unless the density has a maximum there.", "The values leave out spin–orbit coupling.", "The remaining notes are on the crystal's structure and ground state.", "r²SCAN puts the magnetic metals Cr, Fe and Co too low in energy beside many of their compounds, so one that has been made can seem unstable, most of all where that element is among its competing phases.", "The magnetic orders were compared without spin–orbit coupling, which is strong on W, and can change which is lowest.", "r²SCAN can give a metal moments that are too large, or that the real one lacks, and can choose the wrong order."], "values": {"mean_charges_e": {"W": -0.57, "Cr": 0.13}, "charges_of_unlike_sites_e": {"W1": -0.63, "W2": -0.55, "Cr1": 0.09, "Cr2": 0.2, "Cr3": 0.08, "Cr4": 0.05, "Cr5": 0.2, "Cr6": 0.09, "Cr7": 0.17}, "mean_basin_volumes_Å3": {"W": 17.7, "Cr": 12.4}}, "structure": {"cell": {"a": 5.997, "b": 8.449, "c": 8.464}, "sites": [["W", "2a", 0, 0, 0], ["W", "4c", 0.2513, 0, 0.2538], ["Cr", "2a", 0, 0, 0.5034], ["Cr", "2b", 0.5, 0, 0.0002], ["Cr", "2b", 0.5, 0, 0.5048], ["Cr", "4c", 0.2518, 0, 0.7505], ["Cr", "4d", 0, 0.2483, 0.7518], ["Cr", "4e", 0.5, 0.2487, 0.7523], ["Cr", "8f", 0.2514, 0.2489, 0.5025]], "relaxed_in": "r²SCAN", "starting_structure": "a calculated one from the Alexandria database"}, "ground_state": {"method": "r²SCAN", "program": "our DFT code", "energy_above_hull_meV_per_atom": 110, "magnetic_order": "ferrimagnetic"}, "run_times": {"this_property": ["Our DFT code, r²SCAN single point with Bader charges (16 atoms, 420 k-points, spin-polarised): 2.2 min on 16 vCPUs (Intel Xeon)."]}}